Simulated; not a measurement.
{"formula": "Cs2CeUSe6", "space_group": "Fm-3m", "property": "Bader charges", "method": {"name": "r²SCAN+rVV10, with Bader's analysis of the density", "program": "our DFT code", "known_error": "In our tests on over 100 crystals, our DFT code's and VASP's mean charges of an element differed by 0.01 e in the median, and by about 0.3 e at most, in perchlorates, where our DFT code's match a calculation with all the electrons."}, "notes": ["A Bader charge is not an oxidation state: in a salt it's usually smaller, and in an alloy it also counts how the atoms share the space.", "Our own script averages the atoms' charges, and gives any maximum of the density on a bond between two like atoms of a non-metal or metalloid to those atoms.", "The values leave out spin–orbit coupling.", "The remaining notes are on the crystal's structure and ground state.", "r²SCAN leaves the 4f electron of trivalent Ce at the Fermi level, which can make an insulator a metal. A partly filled 4f shell has several states in r²SCAN, and a calculation can end in one that is up to 0.1 eV per atom above the lowest.", "The ground state's two gaps alone don't show whether spin–orbit coupling has inverted the bands.", "With spin–orbit coupling a gap in r²SCAN+rVV10 is usually too narrow, unless the bands are inverted, so it needn't be nearer the real one than the gap without."], "caution": "The crystal's structure or ground state is in some doubt; see the notes after the results.", "values": {"mean_charges_e": {"Cs": 0.81, "Ce": 1.83, "U": 2.0, "Se": -0.91}, "mean_basin_volumes_Å3": {"Cs": 37.2, "Ce": 19.6, "U": 18.6, "Se": 36.2}}, "structure": {"cell": {"a": 10.968}, "sites": [["Cs", "8c", 0.25, 0.25, 0.25], ["Ce", "4a", 0, 0, 0], ["U", "4b", 0.5, 0.5, 0.5], ["Se", "24e", 0.2568, 0, 0]], "relaxed_in": "r²SCAN+rVV10", "starting_structure": "a calculated one from the Alexandria database"}, "ground_state": {"method": "r²SCAN+rVV10", "program": "our DFT code", "energy_above_hull_meV_per_atom": 66, "magnetic_order": "none"}, "notes_on_the_results": {"notes": ["The remaining notes are on the crystal's structure and ground state.", "In r²SCAN+rVV10, a gap as narrow as this crystal's is often half the real one, or less.", "Its Ce comes out tetravalent, with no moment, which is doubtful in a compound without N, O, F or Cl: in our tests Ce was trivalent in all 30 such compounds that had a gap and a measured structure, though most of their formulas ask for that. So the real crystal, if it exists, may have moments on Ce, and then a narrower gap or none, whatever the method's usual error."]}, "run_times": {"this_property": ["Our DFT code, r²SCAN+rVV10 single point with Bader charges (10 atoms, 5×5×5 k-mesh): 3.4 min on 4 vCPUs (Intel Xeon)."]}}